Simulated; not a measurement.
{"formula": "Ba4Ge3S9Cl2", "space_group": "P6_3", "property": "the band gap in LAK, TASK, mTASK or HLE17, semilocal stand-ins for a hybrid", "method": {"name": "a meta-GGA made for gaps, starting from the crystal as relaxed in r²SCAN+rVV10", "program": "VASP 6.6.1", "settings": {"functional": "TASK"}, "run_in": "TASK", "in_general": "Each meta-GGA is self-consistent on the ground state's structure and magnetic order, without spin–orbit coupling. Against measured gaps, our mean signed errors for s–p semiconductors and for insulators over 4.5 eV were: TASK +0.1 and −0.5 eV, mTASK +0.4 and +0.5, LAK −0.2 and −2.4, HLE17 −0.3 and −1.7, and r²SCAN −0.6 and −2.5. All were low for oxides with empty d shells, and TASK averaged −0.7 in oxides and fluorides. VASP gives the levels, and our own scripts find the band edges. Any check in GPAW calls Libxc through a wrapper of our own for LAK and HLE17, and makes some of its PAW files afresh."}, "structure": {"cell": {"a": 9.787, "c": 12.058}, "sites": [["Ba", "2b", "1/3", "2/3", 0], ["Ba", "6c", 0.076, 0.3294, 0.6836], ["Ge", "6c", 0.1154, 0.4459, 0.3524], ["S", "6c", 0.0707, 0.7535, 0.9393], ["S", "6c", 0.0863, 0.4241, 0.1738], ["S", "6c", 0.1147, 0.6635, 0.4164], ["Cl", "2a", 0, 0, 0.2196], ["Cl", "2b", "1/3", "2/3", 0.7411]], "relaxed_in": "r²SCAN+rVV10", "starting_structure": "a measured one from the Crystallography Open Database"}, "values": {"band_gap_in_TASK_in_eV": 3.79, "excess_of_the_least_direct_gap_over_the_band_gap_in_TASK_in_eV": 0.03}, "notes_on_the_results": {"notes": ["Band gap in TASK, by VASP, on the structure that r²SCAN+rVV10 gave: 3.79 eV, indirect, from K to Γ. The least direct gap is 3.81 eV, at K.", "Band gap in r²SCAN+rVV10 itself, by our DFT code in the ground state: 3.05 eV, indirect, from M to Γ."]}, "run_times": {"this_calculation": ["VASP, TASK ground state and band-edge search (36 atoms, 18 k-points): 53 min on 16 vCPUs (AMD EPYC)."]}}